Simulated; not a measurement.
{"formula": "NbCoPt6", "space_group": "C2/m", "property": "orbital make-up of the electronic states", "method": {"name": "r²SCAN, with Löwdin's projections of the states", "program": "our DFT code", "known_error": "In our tests on 61 crystals, our DFT code and VASP agreed within 0.05 eV on a centre and 1 point on a share nine times in ten, but another choice of orbitals often changes a share by 10 to 60% of itself, and typically moves a centre by 0.1 eV, or by 0.3 for an early metal's d and 0.7 for a metal's p."}, "notes": ["Our DFT code projects the states on free atoms' orbitals, made orthogonal by Löwdin's method, and our own script averages over energy, so counts and shares are approximate.", "A shell's centre is the mean energy of the middle 80% of its filled states, over all its element's atoms, and its marks are the means around their 10% and 90% points. Its count includes its share of the bonds, so a formally empty shell has one too.", "Energies are from the Fermi level, and states are counted down to −12 eV, or −17 for Nb 4d. A shell may have gaps between its marks, so its centre is a mean and needn't be a level. Weight in a distant band can pull a mark far out, and the centre too.", "Densities of states are of both spins, and are converged to about 5%, except beside narrow peaks and in dips. Those at the Fermi level are averaged over about 0.1 eV, so beside a steep edge they take in its tail.", "The rest of the states lies in shells that aren't named, such as most elements' outer s, or in no orbital, as between the atoms. Most metals' empty p shells aren't projected on, so their neighbours' counts and shares take in part of that weight.", "These states are calculated without spin–orbit coupling, which would split Pt 5d.", "The remaining notes are on the crystal's structure and ground state.", "r²SCAN puts the magnetic metals Cr, Fe and Co too low in energy beside many of their compounds, so one that has been made can seem unstable, most of all where that element is among its competing phases.", "r²SCAN can give a metal moments that are too large, or that the real one lacks, and can choose the wrong order."], "structure": {"cell": {"a": 8.848, "b": 3.898, "c": 7.824, "beta": 116.32}, "sites": [["Nb", "2a", 0, 0, 0], ["Co", "2c", 0, 0, 0.5], ["Pt", "4i", 0.2495, 0, 0.8728], ["Pt", "4i", 0.2517, 0, 0.3779], ["Pt", "4i", 0.499, 0, 0.7503]], "relaxed_in": "r²SCAN", "starting_structure": "a calculated one from the Alexandria database"}, "values": {"filled_shells": {"Nb 4d": {"electrons_per_atom": 4.0, "centre_eV": -3.55, "lower_mark_eV": -6.5, "upper_mark_eV": -0.7}, "Co 3d": {"electrons_per_atom": 7.5, "centre_eV": -2.65, "lower_mark_eV": -4.9, "upper_mark_eV": -0.7}, "Pt 5d": {"electrons_per_atom": 8.9, "centre_eV": -3.54, "lower_mark_eV": -6.0, "upper_mark_eV": -0.9}}, "states_at_the_fermi_level_per_eV_per_atom": 0.63, "mean_states_per_eV_per_atom_in_ranges_from_the_fermi_level": {"−1.5 to 0 eV": 1.07, "−0.3 to 0 eV": 0.97, "0 to 0.3 eV": 0.47, "0 to 1.5 eV": 0.62}, "shares_at_the_fermi_level_percent": {"Pt 5d": 73, "Co 3d": 7, "Nb 4d": 7, "the rest": 13}, "states_at_the_fermi_level_per_eV_per_atom_of_its_element": {"Nb 4d": 0.36, "Co 3d": 0.37, "Pt 5d": 0.61}}, "ground_state": {"method": "r²SCAN", "program": "our DFT code", "energy_above_hull_meV_per_atom": 28, "magnetic_order": "ferromagnetic"}, "notes_on_the_results": {"notes": ["Within 1.5 eV of the Fermi level the density of states, per eV and atom and averaged over about 0.1 eV, is highest (1.29) at −0.50 eV. Within 1.5 eV of the Fermi level it is lowest (0.45) at +0.20 eV."]}, "run_times": {"this_property": ["Our DFT code, r²SCAN single point with density of states (8 atoms, 10×10×10 k-mesh, 19×19×19 k-mesh for the density of states, spin-polarised): 5.3 min on 16 vCPUs (Intel Xeon)."]}}